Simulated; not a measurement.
{"formula": "LiTaF6", "space_group": "R-3", "property": "point defect", "of": {"defect": "S on F's site"}, "method": {"name": "DD-RSH-CAM supercell at one k-point, with the atoms held where r²SCAN left them after a search in PBEsol, and corrected for its size", "program": "VASP 6.6.1, with our DFT code for the band gap and the permittivities, and pydefect 0.10.1 for the correction", "known_error": "Four deep acceptors' levels were 0.4 to 1.2 eV deeper than measured."}, "notes": ["Charges from +3 to −1 were calculated, in a supercell of 64 atoms whose images lie 10.4 Å apart. There, at one mean-value k-point, away from Γ, VASP relaxed 17 defect structures with PBEsol, and then, with r²SCAN, the best at each charge that the defect held. A relaxation stops, often at its first step in the second functional, once it is predicted to gain under 4 meV more in the first or 8 meV in the second, and that gain is counted. One that runs out of steps may have up to 50 meV left. The size correction (after Kumagai and Oba) uses a static permittivity of 6.0 to 6.3 by axis.", "The remaining notes are on the crystal's structure and ground state.", "The gap of a halide in r²SCAN is typically 25 to 35% too narrow, by our tests.", "With spin–orbit coupling a gap in r²SCAN is usually too narrow, so it needn't be nearer the real one than the gap without."], "caution": "Some of these results are doubtful; see the notes after them.", "values": {"host_band_gap_eV": 13.02, "stable_charges": [3, 1, 0, -1], "further_charges_may_be_stable": true, "transition_levels": [{"charges": "+3/+1", "above_valence_band_eV": 6.54, "below_conduction_band_eV": 6.49}, {"charges": "+1/0", "above_valence_band_eV": 7.01, "below_conduction_band_eV": 6.01}, {"charges": "0/-1", "above_valence_band_eV": 8.74, "below_conduction_band_eV": 4.29}]}, "structure": {"cell": {"a": 5.205, "c": 13.618}, "sites": [["Li", "3a", 0, 0, 0], ["Ta", "3b", 0, 0, 0.5], ["F", "18f", 0.0088, 0.4023, 0.2475]], "relaxed_in": "r²SCAN", "starting_structure": "a calculated one from the Materials Project"}, "ground_state": {"method": "r²SCAN", "program": "our DFT code", "energy_above_hull_meV_per_atom": 0, "magnetic_order": "none"}, "notes_on_the_results": {"notes": ["VASP then ran DD-RSH-CAM on five of the defect's structures and on the perfect cell, with the atoms held. Those are the states that were stable in r²SCAN or might become so, and the hybrid hasn't tested any other charge. The valence-band top is the perfect cell's highest level, moved by r²SCAN's step from its k-point to the true top, and the gap of 13.0 eV is DD-RSH-CAM's by our DFT code. These values leave out spin–orbit coupling, which narrows the ground state's gap by 0.15 eV. DD-RSH-CAM's share of exact exchange falls from 100% at short range to 47% at long range, which is the inverse of the crystal's electronic permittivity, and is half way between at 0.3 Å. Where a band edge is made of d levels whose shell isn't full, DD-RSH-CAM's gap can be far too wide: by 1 to 3 eV in the monoxides from MnO to NiO (Liu et al., 2020, J. Phys.: Condens. Matter 32, 015502). In our tests it is 0.7 eV too wide in TiO₂, whose shell is empty, and in LiCoO₂, whose cobalt has no moment, it is 6.5 eV where HSE06 gives 4.2.", "As the Fermi level rises through the gap, the defect's charge goes from +3 to +1, then 0, then −1. (+3/+1) lies 6.54 eV above the valence-band top and 6.49 eV below the conduction-band bottom. It takes more than one electron at once (negative U), and there the charge +2 lies 0.25 eV higher. (+1/0) lies 7.01 eV above the valence-band top and 6.01 eV below the conduction-band bottom. (0/−1) lies 8.74 eV above the valence-band top and 4.29 eV below the conduction-band bottom.", "Counting from the valence-band top, the study from r²SCAN's energies, in HSE06's gap of 8.6 eV, has (+3/+1) at 3.36 eV; (+1/0) at 4.03 eV; (0/−1) at 5.65 eV. That puts (+3/+1) 5.25 eV, (+1/0) 4.58 eV and (0/−1) 2.96 eV below HSE06's conduction-band bottom.", "At a charge of −1, it has 1 Ta at 2.21 Å and 1 Li at 2.40 Å, where F had 1 Ta at 1.91 Å and 1 Li at 2.01 Å, and lies 0.7 Å off the site. At a charge of 0, with one unpaired electron and 86% of the atoms' spin on one S, it has 1 Ta at 2.36 Å, 1 Li at 2.49 Å and 3 F at 2.74 to 2.85 Å, where F had 1 Ta at 1.91 Å, 1 Li at 2.01 Å and 1 F at 2.70 Å, and lies 0.7 Å off the site. At a charge of +1, it has 1 F at 1.79 Å, where F had 1 Ta at 1.91 Å and 1 Li at 2.01 Å (of which 1 Li is now 2.59 Å away and 1 Ta is now 2.54 Å away), and lies 0.9 Å off the site, and one F atom has moved 0.9 Å towards the defect's site. At a charge of +3, it has 2 F at 1.59 Å, where F had 1 Ta at 1.91 Å and 1 Li at 2.01 Å (of which 1 Li is now 2.97 Å away and 1 Ta is now 2.85 Å away), and lies 1.0 Å off the site, and one Li atom has moved 2.0 Å away from the defect's site.", "At a charge of +3, DD-RSH-CAM leaves a force of 2.8 eV/Å, net of any in the perfect cell, on an atom, so that state might gain up to some tenths of an eV by relaxing.", "At a charge of +3 at least one starting structure didn't settle, or rearranged the whole cell, and is left out.", "No charge more positive than +3 was calculated, though it may reach one, so a level may be missing. Only the nearest neighbours are listed, so longer bonds may be left out."]}, "run_times": {"this_property": ["Our DFT code, r²SCAN DFPT permittivity and Born charges with their ground state (8 atoms, 98 k-points, further k-points of its own for the field's response): 7 s on 16 vCPUs (AMD EPYC).", "Our DFT code, RPA@r²SCAN dielectric matrix at one q-point with its ground state (8 atoms, 4 k-points, 956 empty bands, 150 eV screening cutoff): 4 s on 16 vCPUs (AMD EPYC).", "Our DFT code, DD-RSH-CAM single point (8 atoms, 4×4×4 k-mesh): 18 s on 16 vCPUs (AMD EPYC).", "Our DFT code, DD-RSH-CAM's screened stand-in single point with band energies (8 atoms, 4×4×4 k-mesh, bands at 1 k-point): 22 s on 16 vCPUs (AMD EPYC).", "Our DFT code, r²SCAN single point (8 atoms, 98 k-points): 5 s on 4 vCPUs (AMD EPYC).", "Our DFT code, HSE06 single point with band energies (8 atoms, 4×4×4 k-mesh, bands at 1 k-point): 12 s on 16 vCPUs (AMD EPYC).", "Our DFT code, r²SCAN single point with band energies (8 atoms, 6×6×6 k-mesh, bands at 4 k-points): 6 s on 4 vCPUs (AMD EPYC).", "Our DFT code, r²SCAN DFPT Γ-point phonons, permittivity and Born charges with their ground state (8 atoms, 98 k-points, further k-points of its own for the field's response): 13 s on 16 vCPUs (AMD EPYC).", "pydefect, finite-size charge corrections, 22 runs: 2 to 3 s each on 4 vCPUs, summing to 52 s.", "Its runs, timed or not, include those on the perfect crystal, and the semilocal search for the defect's structures."]}}